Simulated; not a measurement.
{"formula": "Cs3CuTeS9", "space_group": "Cmce", "property": "Bader charges", "method": {"name": "r²SCAN+rVV10, with Bader's analysis of the density", "program": "our DFT code", "known_error": "In our tests on over 100 crystals, our DFT code's and VASP's mean charges of an element differed by 0.01 e in the median, and by about 0.3 e at most, in perchlorates, where our DFT code's match a calculation with all the electrons."}, "notes": ["Sites are numbered by element in the order of the structure's list, and are given only where an element's atoms differ by 0.05 e or more.", "A Bader charge is not an oxidation state: in a salt it's usually smaller, and in an alloy it also counts how the atoms share the space.", "Our own script averages the atoms' charges, and gives any maximum of the density on a bond between two like atoms of a non-metal or metalloid to those atoms.", "The values leave out spin–orbit coupling.", "The remaining notes are on the crystal's structure and ground state.", "r²SCAN+rVV10 puts Cu's and Ag's filled d levels too high, so such a compound's gap is typically 0.6 to 1.1 eV too narrow, and can close."], "structure": {"cell": {"a": 20.984, "b": 13.082, "c": 11.907}, "sites": [["Cs", "8f", 0, 0.0412, 0.1684], ["Cs", "16g", 0.1545, 0.2027, 0.6779], ["Cu", "8d", 0.4311, 0, 0], ["Te", "8f", 0, 0.2342, 0.4209], ["S", "8f", 0, 0.1221, 0.5842], ["S", "16g", 0.0872, 0.159, 0.9532], ["S", "16g", 0.1261, 0.063, 0.3538], ["S", "16g", 0.2093, 0.133, 0.4027], ["S", "16g", 0.2197, 0.0243, 0.0837]], "relaxed_in": "r²SCAN+rVV10", "starting_structure": "a measured one from the Crystallography Open Database"}, "values": {"mean_charges_e": {"Cs": 0.82, "Cu": 0.5, "Te": 1.09, "S": -0.45}, "charges_of_unlike_sites_e": {"S1": -0.85, "S2": -0.86, "S3": -0.53, "S4": -0.14, "S5": -0.07}, "mean_basin_volumes_Å3": {"Cs": 37.2, "Cu": 13.6, "Te": 26.3, "S": 28.6}}, "ground_state": {"method": "r²SCAN+rVV10", "program": "our DFT code", "energy_above_hull_meV_per_atom": 0, "magnetic_order": "none"}, "run_times": {"this_property": ["Our DFT code, r²SCAN+rVV10 single point with Bader charges (56 atoms, 36 k-points): 91 s on 16 vCPUs (AMD EPYC)."]}}